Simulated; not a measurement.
{"material": "amorphous Al₆₅Hf₃₅ oxide", "nominal_atomic_percent": {"Al": 24.3, "Hf": 13.08, "O": 62.62}, "how_its_cells_were_made": "The learned potential PET-MAD-S 1.6 cooled 6 melts of about 99 atoms (starting temperature 4000 to 4300 K) at 89 to 95 K/ps, with its pressure corrected to DFT's, to 45% of their starting temperature, and then to 300 K in a few ps. VASP, in r²SCAN+rVV10 without spin, then relaxed each glass's atoms and volume at 0 K. Springs kept the hot anions from pairing. So fast a quench leaves more disorder than a real glass has, and the composition may really crystallise or unmix.", "cell": "Number 3 of 6. One cell's values scatter about the glass's.", "atoms_in_the_cell": {"Al": 24, "Hf": 13, "O": 62}, "structure": {"method": "A learned potential's quench, last relaxed in r²SCAN+rVV10 by our DFT code.", "cubic_cell_side_angstrom": 10.423, "positions_angstrom": {"Al": [[9.53, 9.38, 0.95], [5.3, 4.22, 9.8], [9.44, 5.1, 9.7], [4.2, 6.94, 0.74], [9.61, 7.4, 6.17], [1.07, 1.39, 5.32], [8.96, 10.13, 4.17], [6.76, 10.32, 0.51], [2.03, 0.65, 8.23], [8.9, 2.92, 4.23], [8.95, 5.48, 2.21], [1.12, 9.57, 3.11], [9.46, 0.6, 7.13], [9.38, 3.73, 6.85], [4.81, 2.16, 1.78], [5.48, 10.31, 3.42], [4.95, 4.91, 2.0], [7.19, 6.09, 7.87], [10.33, 7.27, 3.68], [3.76, 7.04, 7.2], [5.1, 3.75, 7.18], [4.27, 0.89, 5.96], [7.01, 6.9, 0.12], [9.09, 8.55, 8.81]], "Hf": [[1.55, 1.63, 0.62], [7.13, 1.39, 8.54], [3.64, 9.84, 0.88], [6.93, 5.68, 4.8], [1.81, 5.23, 5.98], [6.7, 8.94, 5.74], [3.76, 7.55, 3.89], [9.02, 2.27, 1.38], [1.51, 7.59, 9.29], [4.78, 9.39, 8.37], [2.06, 4.17, 9.0], [3.99, 3.28, 4.46], [1.72, 4.43, 2.28]], "O": [[4.94, 1.65, 3.53], [7.81, 8.97, 0.71], [4.02, 5.28, 0.23], [8.74, 5.06, 8.05], [5.22, 2.37, 6.04], [1.57, 2.14, 9.01], [8.61, 1.38, 3.34], [8.44, 10.38, 5.88], [8.75, 10.22, 8.53], [9.55, 3.53, 0.0], [4.95, 8.39, 10.27], [8.26, 4.09, 5.42], [9.54, 8.46, 4.81], [8.79, 2.19, 7.58], [0.19, 6.24, 5.29], [3.99, 3.77, 8.61], [2.55, 5.98, 7.97], [0.73, 4.14, 7.3], [6.29, 5.65, 9.38], [1.72, 8.04, 3.67], [6.13, 5.18, 6.71], [3.7, 4.37, 6.15], [5.61, 0.38, 1.68], [7.66, 1.38, 0.14], [5.67, 0.28, 9.6], [2.05, 4.21, 4.27], [2.99, 8.38, 8.08], [0.68, 5.74, 9.67], [3.55, 6.14, 2.53], [2.63, 7.81, 0.52], [0.39, 0.24, 4.24], [3.62, 0.47, 7.52], [6.25, 3.12, 8.55], [0.8, 0.57, 6.94], [4.28, 9.06, 2.68], [1.96, 3.68, 0.47], [2.05, 0.0, 1.97], [0.64, 2.69, 2.24], [5.74, 3.5, 1.01], [7.84, 7.11, 6.35], [8.52, 5.98, 0.58], [8.39, 6.43, 3.56], [7.7, 7.53, 8.94], [2.8, 1.64, 5.19], [10.31, 7.9, 7.69], [4.82, 9.86, 5.1], [5.86, 6.51, 1.47], [10.27, 8.44, 10.12], [8.61, 3.84, 2.71], [3.67, 3.54, 2.43], [10.12, 0.63, 0.81], [5.58, 4.62, 3.75], [5.37, 7.8, 7.27], [5.71, 7.34, 4.64], [3.04, 6.9, 5.64], [7.1, 9.66, 3.88], [2.21, 10.16, 9.73], [10.23, 2.63, 5.37], [6.23, 10.33, 7.23], [0.26, 5.87, 2.47], [3.59, 1.48, 0.69], [10.0, 8.85, 2.51]]}}, "density": {"method": "The volume that VASP's r²SCAN+rVV10 gave after the learned potential's quench.", "known_error": "It was 4% from the measured density (root mean square) in 45 oxide glasses and dense films.", "g_per_cm3": 5.81}, "thermal_conductivity": {"method": "Calculated by the harmonic theory of Allen and Feldman, in r²SCAN+rVV10 without spin, by our plane-wave PAW DFT code. That relaxed the cell's atoms again at its volume, to 0.003 eV/Å, and found its force constants by perturbation theory, at 500 eV and Γ. They were interpolated to 4×4×4 wavevectors, with the long-ranged forces of the Born charges. A mode's diffusivity sums its couplings to the others by the heat flux, and we gave that sum's delta function a Gaussian's standard deviation of 1.4 meV, which is four spacings of the lower half of the modes. The modes have Bose–Einstein statistics, and the structure is frozen at every temperature. Anharmonicity, the long free paths of sound waves, any electrons' heat and a film's interfaces are left out.", "known_error": "It usually reads low, and it failed its check on films. For about 55 bulk oxide glasses at room temperature, it gave a median 0.8 of the measured value, and 0.65 to 1.1 for eight in ten. About a quarter of those were measured as diffusivities, which we multiplied by our own heat capacities. For 19 oxide and nitride films the median was 0.8 too, but that range was 0.5 to 1.6, and it predicted the changes between one laboratory's films no better than assuming none. In–Zn and In–Ga–Zn oxides read 0.45 to 0.75, and no oxide of Hf or Zr could be checked. Other temperatures are nearly unchecked, and the cold values can be much lower still, as Si₃N₄'s was at 100 K.", "at_300_k_w_per_m_k": 0.969, "along_x_y_and_z_at_300_k_w_per_m_k": [0.871, 0.945, 1.09], "by_temperature_w_per_m_k": {"100 K": 0.388, "150 K": 0.591, "200 K": 0.753, "250 K": 0.877, "300 K": 0.969, "400 K": 1.09, "500 K": 1.16, "600 K": 1.2}}, "dielectric_response": {"method": "Perturbation theory in r²SCAN+rVV10 by our DFT code, on a shifted 2×2×2 mesh, with the ions' part from the harmonic modes at Γ. One soft mode can dominate that part in a cell.", "known_error": "These weren't themselves checked against measurements. In 356 oxide cells both constants were a median 2% above those of a method in VASP, whose static constant erred by about 25% against measured oxides. That one was 1.6 to 1.8 times too high for five of nine films with much La or Zr, and only 0.4 to 0.6 of the four highest measured constants, those of Nb₂O₅, SrTa₂O₆, LaLuO₃ and a bismuth borate.", "electronic_dielectric_constant": 3.41, "static_dielectric_constant": 12.2, "mean_born_charges_e": {"Al": 2.89, "Hf": 4.69, "O": -2.1}}, "run_times": ["r²SCAN+rVV10 relaxation, perturbation theory with a field and Allen–Feldman sums in our DFT code (99 atoms): 591 s on 16 vCPUs (AMD EPYC)."]}